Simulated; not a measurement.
{"material": "amorphous Hf₀.₈B₀.₂O₁.₉ on Si", "family": "amorphous insulators on silicon, germanium and other cubic channels", "design": {"channel": "Si", "host": "Hf", "guest": "B", "share": 0.2, "nitrogen": 0}, "what": "band alignment of amorphous Hf₀.₈B₀.₂O₁.₉ and Si(001), as the mean of 10 stacks", "method": "A stack is periodic, with two abrupt interfaces on Si(001), and has no native oxide, interlayer, hydrogen or fixed charge. The insulator has just enough extra anions to take the electrons of the faces' cut bonds. The insulator was melted and quenched between the faces by the learned potential PET-MAD, with every mass set to 25 u, under restraints that keep the channel whole, its back bonds free of anions, the anions apart and the film unpolarised. Then r²SCAN relaxed it for up to about eight steps at one k-point, with the channel's inner planes held, and lined up the two sides by the potentials at their atoms. The insulator's edges are medians over 6 cells of the glass alone, which PET-MAD quenched and r²SCAN relaxed. They are from PBE0 with 1/ε∞ of exact exchange, in one snapshot of PET-MAD's zero-point and 300 K vibrations. The channel's edges are HSE06's at r²SCAN's lattice, with the valence edge raised as spin–orbit coupling raises r²SCAN's. The code is our DFT code, but for the channel's lattice and spin–orbit shift and the glass's ε∞, which are VASP's. The optical permittivity is from r²SCAN in VASP.", "check_against_measurements": {"summary": "This method failed its check, against internal photoemission from one group on 12 channels and photoemission from seven groups on silicon. Between channels, a change in the insulator's conduction edge over the channel's valence edge was 0.68 eV off (root mean square), where 0.5 was allowed and predicting no change gives 0.70. A change of insulator was 0.69 eV off for electrons, against 0.64, and 0.87 for holes, against 0.92. Without silica, both were about twice as far off as predicting no change. Against internal photoemission, the conduction edges of insulators other than silica lay 0.5 eV too low on silicon, on average, and 0.5 eV too high on germanium. Barriers for holes were 0.7 eV too high on average, and Al₂O₃'s and HfO₂'s on silicon 0.9 to 2.3 eV too high. Nine of the alloy channels weren't compared, SiGe among them. The channel's gap, which the barrier for electrons subtracts, is unchecked, as are the density, the permittivity and the bonds.", "properties": {}}, "caveats": ["The potential feels no long-range field, and it sets where the ions near the interface end up, and so the interface's dipole. Melting eight pairs again in r²SCAN moved their mean barriers by up to 0.7 eV, and the standard errors leave that out.", "A stack has a gap if r²SCAN gives it over 0.3 eV at its one k-point. The others are averaged in, and the mean is unsound if they are the majority.", "By our own rule, a cell is partly crystallised if its cations' strongest Bragg peak is over half a perfect crystal's. Glassy ones have 0.15 to 0.4 of it, and some lie between.", "The hybrid's gaps of these glasses can miss those of real films by about 2 eV either way. Silica's is 9.9 eV against a measured 8.9 (Afanas'ev and Stesmans, 2000)."], "against_photoemission": "This very pair wasn't compared. In the check's HfO₂ on Si, the insulator's conduction edge over the channel's valence edge is 0.65 eV below the median of 3 series of measurements (whose values span 0.1 eV), and the barrier for holes is 1.12 eV above the median of 6 series of measurements (whose values span 0.6 eV). In the check's Hf₀.₉Si₀.₁O₂ on Si, the insulator's conduction edge over the channel's valence edge is 0.25 eV below one group's measured value, and the barrier for holes is 0.63 eV above one group's measured value. This design may miss by another amount.", "percent_of_stacks_with_a_gap": 80.0, "channel_gap_ev": 1.117, "values": {"electron_barrier_ev": 1.719, "hole_barrier_ev": 3.484, "insulator_gap_ev": 6.32, "density_g_cm3": 7.799, "optical_permittivity": 3.772}, "standard_errors_of_sampling": {"electron_barrier_ev": 0.212, "hole_barrier_ev": 0.2, "insulator_gap_ev": 0.116, "density_g_cm3": 0.059, "optical_permittivity": 0.03}, "standard_deviation_between_stacks_ev": 0.607, "with_the_glass_edges_from": {"r2scan": {"electron_barrier_ev": 1.095, "hole_barrier_ev": 2.433}, "hse06": {"electron_barrier_ev": 1.477, "hole_barrier_ev": 3.16}, "dielectric_dependent_pbe0_at_rest": {"electron_barrier_ev": 1.884, "hole_barrier_ev": 3.655}}, "partly_crystallised_but_counted_with_the_rest": {"stacks": "0 of 10", "cells_of_the_glass": "0 of 6"}, "definitions": "The barrier for holes is the channel's valence edge less the insulator's, and that for electrons is the insulator's conduction edge less the channel's. By our own rule, the glass's valence edge passes over one filled level for every 20 anions, which in oxides usually puts it 0.2 to 0.7 eV under the highest, and with nitrogen can put it further. Its conduction edge passes over up to as many empty levels that are spread over fewer than ten atoms.", "run_times": ["r²SCAN and HSE06 on the channel's crystal in our DFT code (8 atoms): 26 s on 16 vCPUs (Intel Xeon).", "melt, quench and vibrations of the glass with PET-MAD, 6 runs (116 atoms): 1,076 to 4,463 s each on 4 vCPUs (AMD EPYC, Intel Xeon).", "r²SCAN relaxation of the glass in our DFT code, 6 runs (116 atoms): 196 to 1,174 s each on 16 vCPUs (AMD EPYC, Intel Xeon).", "levels of the glass in our DFT code, once with HSE06 and twice with dielectric-dependent PBE0, 6 runs (116 atoms): 834 to 1,668 s each on 16 vCPUs (Intel Xeon).", "melt and quench of the insulator on the channel with PET-MAD, 10 runs (220 atoms): 601 to 1,314 s each on 16 vCPUs (AMD EPYC, Intel Xeon).", "r²SCAN relaxation of the stack in our DFT code, 10 runs (220 atoms): 128 to 435 s each on 16 vCPUs (AMD EPYC, Intel Xeon)."]}